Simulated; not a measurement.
{"formula": "CsK3ZnBi2", "space_group": "P6_3/mmc", "property": "refractive index and optical absorption", "method": {"name": "r²SCAN+rVV10 by independent particles, moved to HSE06's gap, without excitons, local fields, phonons or spin–orbit coupling", "program": "dft", "known_error": "In our test on PbTe, whose gap spin–orbit coupling nearly closes, this method falsely made it a solar cell of 28% efficiency."}, "notes": ["If p, d or f levels of Bi form a band edge, spin–orbit coupling mixes them, which can brighten a weak or forbidden transition, though not one that parity forbids.", "The onsets share the error of HSE06's gap. In our tests on 56 compounds of Tl, Pb or Bi, HSE06 without spin–orbit coupling missed the measured gap by 0.5 eV on average, and was usually too wide.", "The remaining notes are on the crystal's structure and ground state.", "The ground state's two gaps alone don't show whether spin–orbit coupling has inverted the bands.", "Without spin–orbit coupling, the gap in r²SCAN+rVV10 of a compound of Pb, Bi or Po can be far wider than the real one, as it is in PbTe and Bi₂Te₃.", "With spin–orbit coupling a gap in r²SCAN+rVV10 is usually too narrow, unless the bands are inverted, so it needn't be nearer the real one than the gap without."], "caution": "Some of these results are doubtful; see the notes after them.", "structure": {"cell": {"a": 6.214, "c": 17.631}, "sites": [["Cs", "2b", 0, 0, 0.25], ["K", "2a", 0, 0, 0], ["K", "4f", "1/3", "2/3", 0.5978], ["Zn", "2c", "1/3", "2/3", 0.25], ["Bi", "4f", "1/3", "2/3", 0.105]], "relaxed_in": "r²SCAN+rVV10", "starting_structure": "a calculated one, made by putting other elements into a structure from the Materials Project or the Crystallography Open Database and relaxing it with the learned potential PET-OMat"}, "values": {"refractive_index_at_long_wavelengths": 2.64, "electronic_permittivity": 6.95, "refractive_index_at_589_nm": 3.35, "refractive_index_at_589_nm_by_polarisation": {"across c": 2.84, "along c": 4.19}, "birefringence_at_long_wavelengths": 0.689, "birefringence_at_589_nm": 1.35, "abbe_number": null, "onset_of_direct_absorption_at_1_per_μm_eV": 1.6, "onset_above_band_gap_eV": 0.54, "onset_of_direct_absorption_at_10_per_μm_eV": 1.93, "direct_absorption_at_589_nm_per_μm": 16, "efficiency_of_an_ideal_solar_cell_0.5_μm_thick_by_direct_absorption_percent": 19.0}, "ground_state": {"method": "r²SCAN+rVV10", "program": "dft", "energy_above_hull_meV_per_atom": 0, "magnetic_order": "none"}, "notes_on_the_results": {"notes": ["Spin–orbit coupling takes much of HSE06's gap, so this spectrum, which lacks it, may be far from the real one.", "Every transition is moved up by 0.12 eV, which makes the least direct gap 1.08 eV, as in HSE06. That is also its band gap, to within 0.02 eV.", "The transition across r²SCAN+rVV10's least direct gap, at Γ, is forbidden or nearly so: its Kane energy 2|p|²/m is under 0.01 eV. The first transition at that point whose mean Kane energy is 1 eV or more lies 0.53 eV higher.", "Direct absorption that is under 1 per μm, but can still matter in a thick piece, begins at the least direct gap of 1.08 eV.", "The polarisations' onsets lie close together: their spread, from where one reaches 1 per μm to where all do, is 0.01 eV.", "Up to 8 eV, the mean ε₂, smoothed by 0.1 eV, has peaks of 10 at 3.7 eV and 2.9 at 6.0 eV.", "Light of 589 nm lies above the direct gap, so the index there is the real part of a complex one, which we haven't tested and which can change fast with the wavelength. The mean index doesn't rise from 656 nm to 486, where it is 3.30 and 3.08, so it has no Abbe number.", "Sunlight (AM1.5G) offers 45.0 mA/cm² above the band gap of 1.07 eV, of which a film 500 nm thick on a mirror, with no reflection at its front, absorbs 27.1. With only the radiative loss of a perfect absorber with that gap, a film's efficiency would be 19.0%.", "Spin–orbit coupling, which is left out, narrows the least direct gap by 0.47 eV, and may move the onsets by as much. A solar cell's efficiency could be far from this one.", "Spin–orbit coupling may invert these bands, which would make this spectrum's edge false."]}, "run_times": {"this_property": ["HSE06 single point with band energies (14 atoms, 50 k-points, bands at 4 k-points): 37 s on 32 vCPUs (Intel Xeon).", "r²SCAN+rVV10 single point with independent-particle optics (14 atoms, 72 k-points, 176 bands, k·p interpolation between the k-points): 1.9 min on 4 vCPUs (Intel Xeon).", "r²SCAN+rVV10 single point with independent-particle optics (14 atoms, 72 k-points, 1 k-point for the optics, 26 empty bands): 62 s on 4 vCPUs (Intel Xeon).", "Together these used 31 vCPU-minutes."]}}